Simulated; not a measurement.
{"material": "amorphous SiO₂/largely crystalline HfO₂ with an oxide layer of 75% Lu and 25% Al", "family": "dipole layers between amorphous silica and largely crystalline hafnia", "design": {"dopant": "Al", "codopant": "Lu", "share": 75}, "added_cations_1e14_per_cm2": {"Al": 1.81, "Lu": 5.44}, "method": "Learned potentials made this structure. NEP89 quenched the two films, and PET-MAD relaxed them, and then, with every mass set to 25 u, melted the middle of the stack at 5000 K, held it at 3200 K for 4.5 ps, cooled it to 1400 K in 9 ps and then to 100 K, and relaxed it. r²SCAN at 500 eV (PAW, Γ point, dipole correction) then relaxed it for up to 12 steps, towards 0.12 eV/Å. Atoms tagged 0 stayed where the potentials put them, and those tagged 2 moved as one body. The undoped stacks' and crystalline oxides' values were calculated beforehand in the DFT code, with the same PAW files. A threshold shift is the vacuum step of a blank, which is the same stack with a layer of HfO₂, less this stack's.", "check_against_measurements": "This method missed its check: for six elements, differences between mean shifts were 0.32 V off, where 0.25 was allowed and predicting no change gives 0.44. That supports a large change's direction, and not its size. The other quantities are unchecked. Measured with Al alone, in other stacks: +40 mV for each 10¹⁴/cm² (Suarez-Segovia et al., IEEE Electron Device Letters), and +0.12 V for 0.56 nm of its oxide (Zheng et al., IEEE Transactions on Electron Devices, 2022). No measured shift was compared for Lu.", "limits": "There is no silicon channel, gate metal or fixed charge, and the layer was put at the interface by hand. The potentials have no explicit long-range electrostatics. PET-MAD's energies favour large dipoles more than r²SCAN's do, so it probably exaggerates differences between layers. The slab's free faces can set its gap. The melt's height is fixed by an assumed volume for each oxide, which the added thickness mostly repeats.", "note": "This is one small glass. Its step scatters from glass to glass by 0.6 to 1.2 V, depending on the layer, so only the mean of many is a prediction. A state's shares are as the DFT code divides it among the atoms, and another division would give other shares.", "zero_of_the_shifts": "The blank only adds HfO₂ to HfO₂, which should shift nothing, yet its vacuum step lies 0.26 ± 0.05 V from that of the stack with no layer, for an unknown cause. So the zero of these shifts is unsure by about that much, and those from the blank were mostly more negative than the measured ones. This layer's mean shift is negative from the blank and positive from the stack with no layer, so the calculation doesn't show which way it moves a threshold.", "threshold_shift_of_all_cells_V": {"mean": -0.116, "standard_error": 0.075, "cells": 128, "mean_from_the_stack_with_no_layer": 0.149}, "r2SCAN": {"vacuum_step_hafnia_less_silica_eV": -2.193, "slab_gap_eV": 3.223, "highest_filled_state_shares": {"O": 0.9, "Si": 0.03, "Hf": 0.0, "Lu": 0.07, "Al": 0.0}, "lowest_empty_state_shares": {"O": 0.4, "Si": 0.0, "Hf": 0.6, "Lu": 0.0, "Al": 0.0}, "threshold_shift_V": 0.352, "largest_force_left_eV_per_angstrom": 1.051, "dopants": {"Al": {"effective_coordination_number": 4.21, "oxygen_bond_angstrom": 1.795, "share_of_its_oxygens_on_Si": 0.12, "share_of_its_oxygens_on_Hf": 0.75}, "Lu": {"effective_coordination_number": 5.18, "oxygen_bond_angstrom": 2.213, "share_of_its_oxygens_on_Si": 0.4, "share_of_its_oxygens_on_Hf": 0.63}}, "Si_O_Si_bridges": 42, "oxygens_on_one_Si": 12, "O_O_bonds": 0}, "structure_from_the_learned_potentials": {"cell_angstrom": [10.5, 10.5, 29.0], "elements": "O Si O Si O O Si Si O Si O Si O O O O Si O O O O Si Si O O O Si O O O O O Si O O O O Si O O O O Si O O Si Si Si O O O Si O O Si O O O O O O Si Si O O O O O Si Si Si Si O Hf O O Hf O O O Hf Hf O O O Hf O Hf O Hf O O Hf O O O O Hf O O O O O Hf Hf O O Hf Hf O O Hf Hf O Hf O O Hf O O O O O O O O Hf O Hf O Hf O O O O O O Hf O O O Hf Hf Hf O O Lu Lu O O Lu O O O O O Al Lu O Al Lu O O Lu", "tags": "00111000011111000101011110011001010101110110101111110011011000000000001111222222211212111121222212111111212122222222212111122221112212121111211111111111111111111111", "positions_angstrom": [[10.264, 2.8, 5.443], [2.263, 7.018, 6.987], [3.658, 6.38, 10.781], [7.966, 9.185, 11.216], [6.309, 4.373, 14.692], [3.798, 2.827, 8.232], [10.419, 5.594, 7.483], [8.931, 3.667, 5.952], [3.517, 6.931, 5.984], [5.941, 5.305, 13.428], [4.757, 1.1, 10.209], [3.585, 2.182, 9.749], [0.687, 7.849, 15.488], [4.673, 8.711, 9.959], [2.628, 7.058, 8.568], [5.298, 7.05, 7.808], [6.586, 6.3, 8.4], [6.038, 9.54, 13.604], [7.691, 7.498, 8.465], [8.924, 6.265, 10.452], [1.378, 5.684, 6.804], [10.219, 0.183, 12.606], [5.345, 8.319, 14.39], [9.225, 2.519, 9.985], [0.548, 10.307, 11.288], [4.754, 1.205, 6.291], [3.985, 2.627, 6.628], [6.766, 10.182, 10.754], [10.048, 1.792, 12.542], [5.816, 10.239, 8.261], [1.142, 0.468, 6.073], [8.689, 10.031, 12.418], [9.658, 3.0, 8.513], [3.745, 8.481, 14.444], [2.437, 2.69, 6.079], [4.616, 3.887, 17.182], [10.167, 6.987, 8.259], [7.453, 6.244, 11.152], [3.561, 3.549, 10.601], [7.263, 7.797, 11.617], [7.506, 3.908, 5.165], [2.288, 8.824, 10.451], [5.429, 10.153, 9.824], [3.308, 9.922, 7.383], [9.763, 4.137, 12.154], [5.055, 7.336, 6.221], [1.555, 10.217, 10.021], [9.061, 7.427, 9.323], [6.424, 5.808, 9.939], [7.556, 2.382, 12.013], [9.102, 8.866, 10.076], [3.474, 4.916, 11.533], [1.452, 8.335, 6.479], [1.031, 9.946, 8.48], [3.343, 7.711, 9.915], [2.304, 1.173, 9.909], [5.306, 8.948, 5.997], [2.072, 4.92, 12.266], [7.221, 5.311, 12.41], [5.923, 6.235, 5.355], [10.247, 4.506, 8.665], [1.723, 9.815, 7.058], [6.281, 4.722, 5.927], [6.855, 5.044, 7.416], [4.933, 3.802, 5.999], [8.547, 2.899, 7.334], [9.44, 5.187, 6.262], [0.447, 2.175, 7.928], [0.943, 2.064, 6.358], [4.836, 10.209, 6.956], [3.306, 2.034, 14.268], [9.031, 2.826, 11.624], [0.967, 7.558, 18.755], [0.615, 6.632, 16.883], [0.555, 6.433, 23.771], [0.55, 8.875, 23.833], [9.304, 2.487, 23.41], [2.301, 6.482, 21.812], [4.05, 6.432, 23.77], [2.302, 1.235, 21.828], [2.301, 7.728, 23.402], [6.022, 2.824, 15.904], [2.392, 1.918, 12.984], [9.301, 9.207, 22.019], [4.288, 5.398, 20.126], [5.804, 2.487, 23.41], [9.176, 6.15, 17.473], [5.884, 4.125, 18.927], [7.841, 0.054, 20.178], [7.073, 7.924, 17.466], [5.798, 6.486, 21.812], [0.523, 5.432, 20.266], [0.554, 5.07, 22.294], [2.302, 3.953, 22.013], [7.553, 8.875, 23.835], [0.552, 3.632, 23.829], [7.065, 2.595, 19.677], [9.302, 7.731, 23.403], [9.393, 3.916, 18.939], [2.546, 6.014, 17.467], [3.075, 9.555, 17.264], [5.981, 8.902, 18.84], [5.678, 6.832, 13.82], [2.154, 9.29, 19.022], [4.052, 10.321, 22.311], [2.307, 4.025, 19.01], [9.305, 6.483, 21.816], [2.62, 4.034, 16.969], [7.553, 10.323, 22.313], [5.804, 3.957, 22.015], [7.553, 1.19, 23.787], [2.302, 2.485, 23.411], [0.552, 10.322, 22.311], [9.306, 3.953, 22.011], [7.555, 5.069, 22.292], [0.555, 1.188, 23.787], [4.05, 8.873, 23.831], [8.984, 2.185, 19.915], [4.053, 1.187, 23.786], [7.16, 3.698, 17.307], [3.592, 0.179, 19.924], [7.416, 5.204, 20.214], [4.571, 2.7, 19.682], [5.803, 9.211, 22.023], [7.556, 3.632, 23.825], [5.803, 1.239, 21.828], [5.801, 7.729, 23.402], [3.47, 7.824, 19.684], [9.339, 9.6, 19.057], [3.03, 0.812, 15.335], [4.052, 5.069, 22.294], [2.301, 9.208, 22.02], [10.42, 2.117, 16.386], [9.303, 1.234, 21.83], [0.586, 10.128, 17.699], [7.55, 6.434, 23.765], [0.535, 9.888, 20.22], [2.659, 2.203, 19.899], [0.629, 1.989, 19.603], [4.945, 2.022, 14.195], [4.051, 3.63, 23.827], [9.171, 5.939, 19.58], [2.33, 6.016, 19.549], [5.365, 7.264, 19.889], [2.767, 3.384, 15.047], [6.052, 6.285, 18.321], [5.81, 0.799, 19.408], [9.249, 3.91, 16.893], [8.552, 9.268, 17.137], [8.431, 7.822, 19.371], [2.081, 9.342, 15.145], [4.684, 4.725, 12.598], [0.679, 4.732, 16.211], [7.545, 1.536, 15.167], [0.153, 10.314, 14.132], [2.442, 1.795, 17.783], [3.656, 0.681, 16.973], [6.592, 0.999, 13.207], [6.045, 8.25, 15.901], [0.567, 1.404, 17.884], [0.994, 3.543, 13.229], [5.295, 1.198, 17.269], [9.14, 1.1, 18.265], [9.234, 0.386, 15.838]]}, "structure_after_r2SCAN": {"cell_angstrom": [10.5, 10.5, 29.0], "elements": "O Si O Si O O Si Si O Si O Si O O O O Si O O O O Si Si O O O Si O O O O O Si O O O O Si O O O O Si O O Si Si Si O O O Si O O Si O O O O O O Si Si O O O O O Si Si Si Si O Hf O O Hf O O O Hf Hf O O O Hf O Hf O Hf O O Hf O O O O Hf O O O O O Hf Hf O O Hf Hf O O Hf Hf O Hf O O Hf O O O O O O O O Hf O Hf O Hf O O O O O O Hf O O O Hf Hf Hf O O Lu Lu O O Lu O O O O O Al Lu O Al Lu O O Lu", "tags": "00111000011111000101011110011001010101110110101111110011011000000000001111222222211212111121222212111111212122222222212111122221112212121111211111111111111111111111", "positions_angstrom": [[10.264, 2.8, 5.443], [2.263, 7.018, 6.987], [3.564, 6.414, 10.806], [7.9, 9.14, 11.157], [6.267, 4.222, 14.581], [3.798, 2.827, 8.232], [10.419, 5.594, 7.483], [8.931, 3.667, 5.952], [3.517, 6.931, 5.984], [5.894, 5.308, 13.441], [4.759, 1.12, 10.267], [3.581, 2.223, 9.758], [0.312, 7.543, 14.865], [4.58, 8.74, 9.944], [2.628, 7.058, 8.568], [5.298, 7.05, 7.808], [6.586, 6.3, 8.4], [5.691, 9.478, 13.208], [7.691, 7.498, 8.465], [8.9, 6.254, 10.448], [1.378, 5.684, 6.804], [10.074, 0.233, 12.453], [4.963, 8.306, 14.021], [9.205, 2.483, 9.958], [0.378, 10.452, 11.112], [4.754, 1.205, 6.291], [3.985, 2.627, 6.628], [6.726, 10.158, 10.674], [9.706, 1.802, 12.564], [5.816, 10.239, 8.261], [1.142, 0.468, 6.073], [8.544, 10.027, 12.366], [9.658, 3.0, 8.513], [3.39, 8.106, 13.641], [2.437, 2.69, 6.079], [4.119, 3.662, 16.749], [10.167, 6.987, 8.259], [7.423, 6.217, 11.129], [3.559, 3.58, 10.629], [7.191, 7.772, 11.572], [7.506, 3.908, 5.165], [2.196, 8.855, 10.499], [5.355, 10.153, 9.792], [3.308, 9.922, 7.383], [9.526, 4.166, 12.087], [5.055, 7.336, 6.221], [1.526, 10.264, 9.992], [9.059, 7.409, 9.317], [6.401, 5.782, 9.924], [7.3, 2.482, 11.762], [9.081, 8.846, 10.074], [3.367, 4.956, 11.555], [1.452, 8.335, 6.479], [1.031, 9.946, 8.48], [3.253, 7.736, 9.94], [2.336, 1.172, 9.838], [5.306, 8.948, 5.997], [1.958, 4.928, 12.273], [7.152, 5.341, 12.415], [5.923, 6.235, 5.355], [10.247, 4.506, 8.665], [1.723, 9.815, 7.058], [6.281, 4.722, 5.927], [6.855, 5.044, 7.416], [4.933, 3.802, 5.999], [8.547, 2.899, 7.334], [9.44, 5.187, 6.262], [0.447, 2.175, 7.928], [0.943, 2.064, 6.358], [4.836, 10.209, 6.956], [2.981, 1.759, 13.757], [8.825, 2.854, 11.538], [0.439, 7.251, 18.109], [0.143, 6.273, 16.206], [-0.028, 6.137, 23.211], [-0.033, 8.578, 23.272], [8.722, 2.191, 22.849], [1.718, 6.186, 21.252], [3.468, 6.136, 23.209], [1.719, 0.938, 21.268], [1.718, 7.432, 22.841], [5.529, 2.554, 15.509], [1.974, 1.829, 12.554], [8.718, 8.911, 21.459], [3.727, 5.119, 19.577], [5.221, 2.19, 22.85], [8.768, 5.734, 16.835], [5.337, 3.833, 18.494], [7.291, -0.27, 19.616], [6.339, 7.809, 16.883], [5.216, 6.19, 21.251], [-0.064, 5.174, 19.7], [-0.029, 4.773, 21.734], [1.719, 3.656, 21.452], [6.97, 8.579, 23.274], [-0.03, 3.335, 23.268], [6.516, 2.31, 19.291], [8.719, 7.434, 22.842], [8.841, 3.598, 18.293], [2.014, 5.684, 16.911], [2.517, 9.26, 16.696], [5.397, 8.687, 18.409], [5.78, 6.812, 14.064], [1.569, 8.979, 18.442], [3.469, 10.025, 21.75], [1.744, 3.728, 18.508], [8.722, 6.186, 21.255], [2.145, 3.712, 16.506], [6.97, 10.026, 21.752], [5.221, 3.661, 21.455], [6.971, 0.893, 23.227], [1.72, 2.188, 22.85], [-0.031, 10.025, 21.751], [8.723, 3.656, 21.45], [6.973, 4.773, 21.731], [-0.027, 0.891, 23.227], [3.467, 8.577, 23.27], [8.43, 1.889, 19.326], [3.471, 0.891, 23.226], [6.622, 3.31, 16.977], [3.023, -0.122, 19.379], [6.834, 4.952, 19.638], [4.001, 2.412, 19.184], [5.22, 8.915, 21.462], [6.973, 3.336, 23.265], [5.22, 0.942, 21.268], [5.219, 7.433, 22.841], [2.896, 7.531, 19.124], [8.77, 9.272, 18.486], [2.806, 0.449, 14.728], [3.469, 4.772, 21.733], [1.718, 8.911, 21.459], [9.934, 1.904, 15.903], [8.72, 0.937, 21.269], [0.017, 9.862, 17.169], [6.968, 6.138, 23.205], [-0.043, 9.55, 19.667], [2.108, 1.888, 19.373], [0.088, 1.69, 19.064], [4.609, 1.916, 13.646], [3.469, 3.334, 23.266], [8.612, 5.6, 18.919], [1.751, 5.734, 18.988], [4.793, 6.988, 19.342], [2.527, 3.03, 14.686], [5.47, 6.11, 17.722], [5.258, 0.512, 18.924], [8.599, 3.625, 16.151], [7.982, 8.963, 16.555], [7.872, 7.488, 18.703], [1.779, 8.979, 14.564], [4.568, 4.869, 12.65], [0.256, 4.417, 15.382], [7.129, 1.401, 14.809], [0.028, 10.208, 13.901], [1.938, 1.472, 17.237], [3.183, 0.36, 16.438], [6.294, 0.942, 12.713], [5.138, 8.684, 15.64], [0.044, 1.14, 17.359], [0.729, 3.596, 13.191], [4.776, 0.958, 16.808], [8.572, 0.788, 17.694], [8.767, 0.123, 15.38]]}, "run_times": ["melt and quench of 2 cells with the learned potential PET-MAD, 64 runs (164 atoms): 2,341 to 5,345 s each on 4 vCPUs (AMD EPYC, Intel Xeon).", "r²SCAN relaxation, 128 runs (164 atoms): 129 to 1,800 s each on 16 vCPUs (AMD EPYC, Intel Xeon).", "HSE06 single point, 4 runs (164 atoms): 453 to 1,175 s each on 16 vCPUs (AMD EPYC, Intel Xeon)."]}